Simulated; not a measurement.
{"formula": "La2Co2Sn", "space_group": "C2/c", "property": "electric field gradients and quadrupole couplings", "method": {"name": "r²SCAN", "program": "dft", "known_error": "In our tests on 74 crystals, none a known magnet or with a U, 83 quadrupole couplings lay typically 10% from the measured ones, but small ones can be far off, and in four salts with nearly degenerate d orbitals Fe's Mössbauer splittings were mostly 1.6 to 3 times too large."}, "notes": ["The gradients are for atoms at rest. Vzz is the tensor's principal value of largest size. A coupling is the size of eQVzz/h, for the isotope's tabulated quadrupole moment Q (Stone, IAEA, INDC(NDS)-0833, 2021).", "Spin–orbit coupling is left out, which can move the gradients at and beside Sn. In our tests it moved some heavy elements' by next to nothing, and Bi's in Bi₂Se₃ by over half.", "The gradients are those of the magnetic state, whose order, uneven filling of the orbitals or slight distortion can give a site a gradient or an asymmetry that the structure's symmetry forbids. Where it makes a site's atoms differ, the largest is given. An NQR line leaves out the hyperfine field of that order, which would split it.", "The remaining notes are on the crystal's structure and ground state.", "r²SCAN puts the magnetic metals Cr, Fe and Co too low in energy beside many of their compounds, so one that has been made can seem unstable, most of all where that element is among its competing phases.", "r²SCAN can give a metal moments that are too large, or that the real one lacks, and can choose the wrong order."], "caution": "Some of these results are doubtful; see the notes after them.", "structure": {"cell": {"a": 10.053, "b": 5.863, "c": 8.036, "beta": 103.56}, "sites": [["La", "8f", 0.1493, 0.1354, 0.15], ["Co", "8f", 0.1553, 0.3489, 0.4983], ["Sn", "4e", 0, 0.631, 0.25]], "relaxed_in": "r²SCAN", "starting_structure": "a guess, made by putting other elements into a known structure and scaling its cell"}, "values": {"sites": {"La": {"Vzz_1e21_V_per_m2": 8.64, "asymmetry": 0.74, "isotope": "139La", "quadrupole_coupling_size_MHz": 43.0, "highest_NQR_line_MHz": 8.68}, "Co": {"Vzz_1e21_V_per_m2": 1.43, "asymmetry": 0.69, "Vzz_axis": "at 15° to its shortest bond (to Co)", "isotope": "59Co", "quadrupole_coupling_size_MHz": 14.5, "highest_NQR_line_MHz": 2.94}, "Sn": {"Vzz_1e21_V_per_m2": 2.23, "asymmetry": 0.49}}}, "ground_state": {"method": "r²SCAN", "program": "dft", "energy_above_hull_meV_per_atom": 169, "magnetic_order": "antiferromagnetic"}, "notes_on_the_results": {"notes": ["By Löwdin's projections, Co's d orbitals hold 7.81 electrons, and dxy + dx²−y² − (dxz + dyz)/2 − dz² is +0.16, with z along the axis of Vzz. These counts move charge from anions to cations, so they compare only between sites with like neighbours, and to about 0.03 electron. A positive imbalance makes Vzz more positive, but uneven p orbitals, which aren't counted, often outweigh it.", "At La and Sn, a coarser mesh of k-points may change the gradient by up to a quarter, or by 0.04 × 10²¹ V/m² where it is small."]}, "run_times": {"this_property": ["r²SCAN single point with electric field gradients, 2 runs (10 atoms, spin-polarised): 3.1 min (810 k-points) and 5.9 min (1,764 k-points) on 16 vCPUs (AMD EPYC).", "r²SCAN single point (10 atoms, 405 k-points, spin-polarised): 2.3 min on 16 vCPUs (AMD EPYC).", "Together these used 3.0 vCPU-hours."]}}